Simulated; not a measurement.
{"formula": "YBi(PO4)2", "space_group": "I-4m2", "property": "effective masses", "method": {"name": "r²SCAN without spin–orbit coupling or phonons, as the bare bands' conductivity masses, averaged over each edge's carriers at 300 K", "program": "The DFT code and BoltzTraP2 26.3.1", "known_error": "Without spin–orbit coupling, masses in compounds of Tl, Pb, Bi, Po or At can be far off, and in our tests on two lead chalcogenides were about four times the measured ones or more."}, "notes": ["A carrier's mass is the harmonic mean over directions.", "The distance to the next band is the least at one k-point, among the states within 0.1 eV of the edge.", "Spin–orbit coupling on its heavy atoms can change the masses markedly.", "Coordinates of k are in the reciprocal axes of the conventional cell.", "The remaining notes are on the crystal's structure and ground state.", "With spin–orbit coupling a gap in r²SCAN is usually too narrow, so it needn't be nearer the real one than the gap without."], "values": {"electron_mass_mₑ": 1.2, "electron_masses_by_direction_mₑ": {"in the ab plane": 0.84, "along c": 6.7}, "electron_density_of_states_mass_mₑ": 2.7, "effective_density_of_conduction_states_at_300_K_per_cm3": 1.1e+20, "conduction_bottom_at": "zone-boundary point k = (0.5, 0.5, 0)", "distance_to_the_next_conduction_band_eV": 0.23, "hole_mass_mₑ": 0.97, "hole_masses_by_direction_mₑ": {"in the ab plane": 0.66, "along c": 11}, "hole_density_of_states_mass_mₑ": 2.3, "effective_density_of_valence_states_at_300_K_per_cm3": 8.8e+19, "valence_top_at": "zone-boundary point k = (0.5, 0.5, 0)", "distance_to_the_next_valence_band_eV": 0.66}, "structure": {"cell": {"a": 7.015, "c": 6.11}, "sites": [["Y", "2a", 0, 0, 0], ["Bi", "2c", 0, 0.5, 0.25], ["P", "2b", 0, 0, 0.5], ["P", "2d", 0, 0.5, 0.75], ["O", "8i", 0.1696, 0, 0.6606], ["O", "8i", 0.3247, 0, 0.0966]], "relaxed_in": "r²SCAN", "starting_structure": "a calculated one, made by putting other elements into a structure from the Materials Project or the Crystallography Open Database and relaxing it with the learned potential PET-OMat"}, "ground_state": {"method": "r²SCAN", "program": "dft", "energy_above_hull_meV_per_atom": 22, "magnetic_order": "none"}, "notes_on_the_results": {"notes": ["The remaining notes are on the crystal's structure and ground state.", "Without spin–orbit coupling, a wide gap in r²SCAN of an oxide of Bi is typically within about 10% of the measured edge of absorption."]}, "run_times": {"this_property": ["r²SCAN single point with band energies (12 atoms, 4×4×4 k-mesh, bands at 40 k-points): 14 s on 4 vCPUs (AMD EPYC).", "r²SCAN single point with band energies, 4 runs (12 atoms, 4×4×4 k-mesh): from 11 s (bands at 258 k-points) to 16 s (bands at 320 k-points) on 16 vCPUs (AMD EPYC), summing to 54 s.", "BoltzTraP2, band interpolation and Boltzmann transport (12 atoms, 3 bands, 475 irreducible k-points): 6 s on 4 vCPUs (Intel Xeon).", "Together these used 16 vCPU-minutes."]}}